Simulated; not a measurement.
{"formula": "CsAu2As", "space_group": "Cmcm", "property": "relaxed structure and formation energy", "method": {"name": "r²SCAN+rVV10", "program": "our DFT code"}, "notes": ["A learned potential took the relaxation's first steps, and DFT finished it. No distortion of lower symmetry was looked for, except any that an order of spins or orbitals brings, so the crystal may be unstable against one.", "The values with spin–orbit coupling rest on a further run, with no atom moved. All the others leave it out. In our tests on six compounds, our DFT code and VASP differed by 0.01 eV per atom on average in the coupling's effect on the formation energy.", "The hull is built from a list of measured and predicted phases of these elements, in the same method. Most of those were relaxed by a learned potential and then loosely by DFT, which in a few left the potential's cell as it was.", "In our tests the cohesive energies of 22 transition metals missed by 0.4 eV per atom on average, and a compound carries its elements' errors in proportion.", "A label such as Au1 counts that element's sites, in the structure's order.", "The formation energy is relative to bcc Cs, fcc Au and grey As."], "caution": "Some of these results are doubtful; see the notes after them.", "structure": {"cell": {"a": 4.737, "b": 14.576, "c": 7.412}, "sites": [["Cs", "4c", 0, 0.3639, 0.25], ["Au", "4a", 0, 0, 0], ["Au", "4c", 0, 0.6513, 0.25], ["As", "4c", 0, 0.1103, 0.25]], "relaxed_in": "r²SCAN+rVV10", "before_relaxation": {"source": "a calculated one from the Alexandria database", "space_group": "Cmcm", "cell": {"a": 4.815, "b": 14.952, "c": 7.796}, "sites": [["Cs", "4c", 0, 0.3602, 0.25], ["Au", "4a", 0, 0, 0], ["Au", "4c", 0, 0.6447, 0.25], ["As", "4c", 0, 0.1031, 0.25]]}}, "values": {"formation_energy_eV_per_atom": -0.376, "energy_above_hull_meV_per_atom": 56, "cohesive_energy_eV_per_atom": 3.24, "band_gap_eV": 1.01, "gap_is_direct": false, "least_direct_gap_eV": 1.17, "density_g_per_cm3": 7.81, "volume_Å3_per_atom": 31.99, "magnetic_order": "none", "formation_energy_with_spin_orbit_eV_per_atom": -0.358, "band_gap_with_spin_orbit_eV": 1.02, "least_direct_gap_with_spin_orbit_eV": 1.19, "dimensions_of_bonding": 3, "is_polar": false, "nearest_neighbours_Å": {"Au–As": 2.44, "Cs–Au": 3.6}, "neighbours": {"Cs": "9 Au at 3.60 to 4.19 Å and 1 As at 3.70 Å [6 more As at 4.30 to 4.41 Å]", "Au1": "2 As at 2.45 Å (180° apart) and 4 Cs at 3.60 Å", "Au2": "2 As at 2.44 Å (152° apart), 5 Cs (2 at 3.71, 2 at 3.90 and 1 at 4.19 Å) and 4 Au at 3.73 Å", "As": "4 Au (2 at 2.44 and 2 at 2.45 Å) and 1 Cs at 3.70 Å"}, "shortest_distances_of_other_pairs_Å": {"Au–Au": 3.71}, "lowest_mixture_of_other_formulas": [{"formula": "CsAuAs", "space_group": "Cmce", "share_of_atoms": 0.75, "formation_energy_eV_per_atom": -0.577, "structure_is_by_analogy": true}, {"formula": "Au", "share_of_atoms": 0.25}], "energy_above_that_mixture_meV_per_atom": 56}, "notes_on_the_results": {"notes": ["Another structure of this formula, one from our own calculations in space group Pnma, lies 28 meV per atom below the crystal. That structure has a formation energy of −0.405 eV per atom and 31.4 Å³ per atom, and is listed with 16 atoms in its primitive cell. On its own mesh of k-points, that structure's gap is 1.2 eV in r²SCAN+rVV10.", "No moments survive from a start with parallel spins.", "The band gap is indirect, from a point near k = (0.52, 0, 0.42) to Γ. The least direct gap lies at Γ. Here k is in the reciprocal axes of the conventional cell.", "At its size, the gap in r²SCAN+rVV10 is typically 20 to 40% too narrow, by our tests, and can be under half the real one."], "on_the_method": {"known_error": "On compounds with a large volume per atom in our tests, it missed measured formation enthalpies by 0.06 eV per atom and volumes by 1.7% on average. Its competing phases and elements may have used any of our builds. Put on one zero, their energies agreed within 0.13 meV per atom in nine of ten, but about one magnetic run in fifty ended in another state."}}, "run_times": {"relaxation_and_ground_state": ["The learned potential PET-MAD, first guess at the structure, which DFT may not use (8 atoms): 11 s on 4 vCPUs (AMD EPYC).", "Our DFT code, r²SCAN+rVV10 single point, 3 runs (8 atoms): from 7 s (24 k-points) to 18 s (45 k-points, spin-polarised) on 4 vCPUs (Intel Xeon), summing to 41 s.", "Our DFT code, r²SCAN+rVV10 relaxation (8 atoms, 45 k-points, 6 steps): 30 s on 4 vCPUs (Intel Xeon).", "Our DFT code, r²SCAN+rVV10 single point with band energies, 3 runs (8 atoms, 45 k-points): from 13 s (bands at 31 k-points) to 19 s (bands at 45 k-points) on 4 vCPUs (Intel Xeon), summing to 45 s.", "Our DFT code, r²SCAN+rVV10+SOC single point with band energies (8 atoms, 24 k-points, bands at 10 k-points): 9 s on 16 vCPUs (Intel Xeon).", "Together these used 11 vCPU-minutes."]}}